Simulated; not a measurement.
{"material": "amorphous Hf₀.₈Al₀.₂O₁.₉ on monolayer MoTe₂", "family": "amorphous insulators on monolayer channels", "design": {"channel": "MoTe2", "host": "Hf", "guest": "Al", "share": 0.2, "nitrogen": 0}, "what": "one cell of amorphous Hf₀.₈Al₀.₂O₁.₉", "formula": "Al8Hf32O76", "method": "Quenched from the melt with the learned potential PET-MAD, which also gave the vibrations, and relaxed with its cell in r²SCAN (our DFT code). The gap with vibrations is from one snapshot, so its difference from the gap at rest is noisy. A gap is at Γ. It passes over one filled level for every 20 anions, and up to as many empty ones that are spread over fewer than ten atoms. The optical permittivity is from r²SCAN in VASP.", "check_against_measurements": {"summary": "This method failed its check, against 20 barriers for holes by photoemission on MoS₂ and WS₂ of one or more layers. A change of insulator was 1.31 eV off (root mean square), where 0.5 was allowed and predicting no change gives 1.28. The values were 1.0 eV off, and the worst, one each of TiO₂ and ZnO, 2.5 eV. Three changes of channel on silica were 0.95 eV off, against 0.57. Six conduction edges by internal photoemission were from 0.4 eV too low to 1.4 eV too high. These figures are from before hydrogen was tethered to the anions in the melt. The channel's gap, which the barrier for electrons subtracts, is unchecked, as are the density, the permittivity and the bonds.", "properties": {}}, "caveats": ["By our own rule, a cell is partly crystallised if its cations' strongest Bragg peak is over half a perfect crystal's. Glassy ones have 0.15 to 0.4 of it, and some lie between.", "The hybrid's gaps of these glasses can miss those of real films by about 2 eV either way. Silica's is 9.9 eV against a measured 8.9 (Afanas'ev and Stesmans, 2000)."], "quench_ps": 13.8, "partly_crystallised": false, "density_g_cm3": 7.706, "optical_permittivity_zz": 3.814, "gap_ev": {"r2scan": 4.572, "hse06": 5.661, "dielectric_dependent_pbe0": 6.54, "dielectric_dependent_pbe0_with_vibrations": 6.411}, "cations": {"Al": {"anions_around": 4.0, "median_bond_angstrom": 1.783}, "Hf": {"anions_around": 6.156, "median_bond_angstrom": 2.097}}, "largest_force_left_ev_angstrom": 0.04, "structure_from_learned_potential": {"lattice_angstrom": [[11.543, 0.0, 0.0], [0.0, 11.543, 0.0], [0.0, 0.0, 11.543]], "sites_fractional": [["O", 0.6176, 0.1752, 0.3747], ["O", 0.8374, 0.0589, 0.441], ["O", 0.9571, 0.6347, 0.5778], ["O", 0.2634, 0.3309, 0.5524], ["Hf", 0.3152, 0.4878, 0.4803], ["Hf", 0.1702, 0.937, 0.5216], ["Al", 0.6304, 0.6424, 0.9143], ["Hf", 0.8222, 0.2771, 0.1111], ["O", 0.2165, 0.5628, 0.0105], ["O", 0.9041, 0.4398, 0.1598], ["O", 0.9949, 0.9082, 0.4807], ["Hf", 0.5058, 0.8924, 0.9136], ["O", 0.8452, 0.4313, 0.6891], ["O", 0.12, 0.4702, 0.217], ["Al", 0.7673, 0.152, 0.3431], ["Hf", 0.8792, 0.9093, 0.3426], ["Al", 0.696, 0.6835, 0.4464], ["O", 0.0713, 0.3265, 0.7838], ["O", 0.3103, 0.3764, 0.8276], ["Hf", 0.0743, 0.1657, 0.7361], ["O", 0.6245, 0.8835, 0.1734], ["Hf", 0.2086, 0.9821, 0.9714], ["O", 0.47, 0.7915, 0.0525], ["Hf", 0.3226, 0.2375, 0.9463], ["O", 0.0267, 0.6685, 0.3362], ["O", 0.8015, 0.9329, 0.6958], ["Hf", 0.4874, 0.5772, 0.2799], ["O", 0.6484, 0.6669, 0.295], ["O", 0.3987, 0.5781, 0.1285], ["O", 0.4622, 0.9434, 0.3784], ["O", 0.2337, 0.8119, 0.4131], ["O", 0.3446, 0.4511, 0.3066], ["O", 0.6983, 0.6491, 0.0577], ["Hf", 0.3826, 0.6167, 0.7659], ["O", 0.7597, 0.584, 0.8636], ["O", 0.385, 0.4924, 0.6448], ["O", 0.7705, 0.1665, 0.7633], ["O", 0.2898, 0.8964, 0.1151], ["O", 0.4283, 0.1965, 0.8005], ["Hf", 0.5005, 0.0813, 0.4703], ["Hf", 0.6395, 0.8396, 0.6686], ["Hf", 0.3527, 0.0371, 0.7347], ["O", 0.4248, 0.7491, 0.2854], ["Hf", 0.782, 0.0846, 0.6026], ["O", 0.9397, 0.1876, 0.6273], ["O", 0.9819, 0.4405, 0.4302], ["O", 0.8108, 0.7896, 0.4479], ["O", 0.9788, 0.5253, 0.8849], ["Hf", 0.6698, 0.0461, 0.1102], ["O", 0.1799, 0.043, 0.3692], ["Hf", 0.2758, 0.4466, 0.1349], ["Hf", 0.5016, 0.2503, 0.2298], ["Hf", 0.8258, 0.0303, 0.8766], ["O", 0.9658, 0.6577, 0.0865], ["O", 0.1258, 0.8119, 0.9702], ["O", 0.5235, 0.3441, 0.5512], ["O", 0.199, 0.5974, 0.7754], ["O", 0.8111, 0.1268, 0.0179], ["Hf", 0.8529, 0.5352, 0.0098], ["Al", 0.0338, 0.5761, 0.4628], ["O", 0.4099, 0.7302, 0.6439], ["Hf", 0.975, 0.8399, 0.0752], ["O", 0.7881, 0.3785, 0.9836], ["Hf", 0.3999, 0.3174, 0.6726], ["O", 0.8574, 0.8859, 0.9688], ["O", 0.7435, 0.2561, 0.5552], ["O", 0.3832, 0.0173, 0.9267], ["O", 0.5059, 0.5705, 0.8734], ["Hf", 0.1155, 0.0981, 0.2015], ["O", 0.0571, 0.0022, 0.0643], ["O", 0.1725, 0.1021, 0.5992], ["O", 0.4388, 0.6072, 0.444], ["Hf", 0.926, 0.8018, 0.61], ["Hf", 0.4103, 0.7874, 0.4755], ["O", 0.193, 0.3445, 0.0106], ["O", 0.2395, 0.127, 0.0869], ["Al", 0.8335, 0.2882, 0.6805], ["O", 0.1102, 0.8169, 0.6323], ["O", 0.6122, 0.7741, 0.8338], ["O", 0.6428, 0.992, 0.9455], ["O", 0.8194, 0.2897, 0.3109], ["Hf", 0.147, 0.4536, 0.874], ["Al", 0.0582, 0.6061, 0.1941], ["Hf", 0.8772, 0.5854, 0.7392], ["Al", 0.1308, 0.7837, 0.3078], ["Hf", 0.9983, 0.3561, 0.2889], ["Hf", 0.1454, 0.7662, 0.7971], ["O", 0.6993, 0.5357, 0.4798], ["O", 0.8392, 0.8098, 0.2008], ["O", 0.6258, 0.0113, 0.5709], ["O", 0.9858, 0.0534, 0.827], ["Hf", 0.3022, 0.7174, 0.0535], ["O", 0.9703, 0.7439, 0.7785], ["O", 0.1448, 0.2564, 0.3212], ["Hf", 0.2418, 0.1915, 0.4472], ["O", 0.5015, 0.0731, 0.1667], ["O", 0.038, 0.8991, 0.2534], ["O", 0.3418, 0.9388, 0.5693], ["O", 0.4018, 0.3133, 0.0999], ["O", 0.181, 0.5774, 0.4909], ["Al", 0.7013, 0.7486, 0.1749], ["O", 0.3923, 0.1507, 0.5896], ["O", 0.7655, 0.7146, 0.6602], ["O", 0.2131, 0.1365, 0.8522], ["O", 0.4967, 0.9386, 0.7426], ["Hf", 0.4472, 0.9006, 0.2025], ["O", 0.9836, 0.2081, 0.1742], ["O", 0.3923, 0.1883, 0.3595], ["Hf", 0.6588, 0.3763, 0.4544], ["O", 0.329, 0.7517, 0.8815], ["O", 0.5696, 0.4042, 0.2984], ["O", 0.5893, 0.7777, 0.5124], ["O", 0.1763, 0.7071, 0.1853], ["O", 0.6571, 0.2249, 0.1476], ["O", 0.7915, 0.0408, 0.2388], ["O", 0.2187, 0.9308, 0.7927]]}, "structure_after_r2scan": {"lattice_angstrom": [[11.573, 0.029, 0.006], [0.029, 11.639, 0.123], [0.006, 0.123, 11.429]], "sites_fractional": [["O", 0.6147, 0.1706, 0.3782], ["O", 0.8442, 0.0642, 0.4396], ["O", 0.956, 0.6354, 0.5763], ["O", 0.2689, 0.3275, 0.5516], ["Hf", 0.313, 0.4875, 0.4815], ["Hf", 0.1718, 0.9378, 0.5216], ["Al", 0.6305, 0.645, 0.9131], ["Hf", 0.821, 0.2797, 0.1131], ["O", 0.2104, 0.5609, 0.0156], ["O", 0.9113, 0.4379, 0.157], ["O", 0.997, 0.9063, 0.479], ["Hf", 0.5177, 0.899, 0.9132], ["O", 0.8478, 0.4305, 0.6894], ["O", 0.1211, 0.4713, 0.2231], ["Al", 0.7636, 0.1529, 0.3427], ["Hf", 0.8779, 0.9119, 0.3435], ["Al", 0.6924, 0.687, 0.4497], ["O", 0.0711, 0.3256, 0.7866], ["O", 0.3093, 0.3763, 0.8299], ["Hf", 0.0791, 0.1685, 0.7362], ["O", 0.6222, 0.8843, 0.1561], ["Hf", 0.207, 0.9815, 0.9696], ["O", 0.4656, 0.7922, 0.0442], ["Hf", 0.3223, 0.2387, 0.95], ["O", 0.0229, 0.6655, 0.3357], ["O", 0.8102, 0.9362, 0.6958], ["Hf", 0.4875, 0.5762, 0.2787], ["O", 0.6445, 0.6741, 0.2967], ["O", 0.398, 0.5744, 0.1272], ["O", 0.4702, 0.9346, 0.3713], ["O", 0.2311, 0.8116, 0.4139], ["O", 0.3474, 0.4478, 0.3091], ["O", 0.697, 0.6514, 0.0587], ["Hf", 0.3741, 0.6128, 0.7633], ["O", 0.7587, 0.585, 0.8633], ["O", 0.3842, 0.4893, 0.6449], ["O", 0.7775, 0.1689, 0.7603], ["O", 0.2874, 0.8942, 0.1136], ["O", 0.4305, 0.196, 0.807], ["Hf", 0.4964, 0.0684, 0.4715], ["Hf", 0.6489, 0.8436, 0.6689], ["Hf", 0.3545, 0.0381, 0.7372], ["O", 0.4201, 0.7466, 0.2766], ["Hf", 0.7849, 0.0872, 0.6002], ["O", 0.947, 0.1881, 0.6236], ["O", 0.9774, 0.4361, 0.4318], ["O", 0.8031, 0.797, 0.4506], ["O", 0.9755, 0.5202, 0.8891], ["Hf", 0.6691, 0.0508, 0.1072], ["O", 0.1768, 0.0448, 0.3699], ["Hf", 0.275, 0.4439, 0.1383], ["Hf", 0.5034, 0.2489, 0.233], ["Hf", 0.8314, 0.0369, 0.8782], ["O", 0.9627, 0.6594, 0.0874], ["O", 0.1212, 0.8158, 0.9687], ["O", 0.5293, 0.3495, 0.5542], ["O", 0.1912, 0.5919, 0.7741], ["O", 0.8138, 0.1323, 0.0191], ["Hf", 0.8499, 0.5379, 0.0134], ["Al", 0.0288, 0.5709, 0.4625], ["O", 0.377, 0.7277, 0.6369], ["Hf", 0.9747, 0.8408, 0.0771], ["O", 0.7751, 0.3867, 0.9926], ["Hf", 0.4059, 0.3162, 0.6742], ["O", 0.857, 0.8908, 0.9706], ["O", 0.7494, 0.2581, 0.5511], ["O", 0.3842, 0.0086, 0.9258], ["O", 0.5062, 0.5795, 0.8667], ["Hf", 0.1149, 0.0974, 0.2009], ["O", 0.0569, 0.0026, 0.0664], ["O", 0.1791, 0.1001, 0.6013], ["O", 0.4356, 0.6069, 0.4416], ["Hf", 0.9287, 0.8011, 0.612], ["Hf", 0.407, 0.7844, 0.4706], ["O", 0.1917, 0.343, 0.016], ["O", 0.2399, 0.1251, 0.0858], ["Al", 0.8418, 0.2889, 0.6748], ["O", 0.1096, 0.8206, 0.635], ["O", 0.6213, 0.7797, 0.8358], ["O", 0.6474, 0.0055, 0.9377], ["O", 0.8164, 0.2901, 0.3083], ["Hf", 0.1439, 0.4523, 0.8772], ["Al", 0.0584, 0.6053, 0.1929], ["Hf", 0.8779, 0.5829, 0.7403], ["Al", 0.1265, 0.7802, 0.3108], ["Hf", 0.0005, 0.3543, 0.2902], ["Hf", 0.1469, 0.7641, 0.7985], ["O", 0.6996, 0.539, 0.4793], ["O", 0.8367, 0.8125, 0.2028], ["O", 0.6319, 0.0087, 0.5689], ["O", 0.9929, 0.0584, 0.8326], ["Hf", 0.3013, 0.7146, 0.0553], ["O", 0.9719, 0.738, 0.78], ["O", 0.1499, 0.2588, 0.3205], ["Hf", 0.2445, 0.1906, 0.4476], ["O", 0.5013, 0.0742, 0.1637], ["O", 0.0359, 0.8961, 0.2546], ["O", 0.3494, 0.948, 0.5559], ["O", 0.4016, 0.3118, 0.1024], ["O", 0.1759, 0.5712, 0.4894], ["Al", 0.701, 0.7521, 0.1732], ["O", 0.4016, 0.1516, 0.5937], ["O", 0.7689, 0.7167, 0.6619], ["O", 0.2185, 0.1351, 0.8513], ["O", 0.4968, 0.9345, 0.7398], ["Hf", 0.4463, 0.9, 0.1953], ["O", 0.9837, 0.2073, 0.1786], ["O", 0.3932, 0.1797, 0.3597], ["Hf", 0.6624, 0.3805, 0.4541], ["O", 0.3154, 0.7382, 0.8812], ["O", 0.5716, 0.4049, 0.2979], ["O", 0.5829, 0.7715, 0.5237], ["O", 0.1735, 0.7075, 0.1865], ["O", 0.6574, 0.225, 0.1503], ["O", 0.7832, 0.0391, 0.2419], ["O", 0.2223, 0.9295, 0.791]]}, "run_times": ["r²SCAN and HSE06 on the channel in our DFT code, 2 runs (3 to 12 atoms): 17 to 235 s each on 16 vCPUs (AMD EPYC, Intel Xeon).", "melt, quench and vibrations of the glass with PET-MAD, 6 runs (116 atoms): 1,861 to 2,797 s each on 4 vCPUs (AMD EPYC).", "r²SCAN relaxation of the glass in our DFT code, 6 runs (116 atoms): 190 to 754 s each on 16 vCPUs (AMD EPYC, Intel Xeon).", "levels of the glass in our DFT code, once with HSE06 and twice with dielectric-dependent PBE0, 6 runs (116 atoms): 586 to 992 s each on 16 vCPUs (AMD EPYC, Intel Xeon).", "melt and quench of the film with PET-MAD, 16 runs (157 atoms): 2,080 to 4,168 s each on 4 vCPUs (AMD EPYC).", "relaxation of the sheet on the film with PET-MAD and D3, 16 runs (193 atoms): 593 to 836 s each on 4 vCPUs (AMD EPYC).", "r²SCAN+rVV10 relaxation of the stack in our DFT code, 16 runs (193 atoms): 154 to 281 s each on 16 vCPUs (AMD EPYC, Intel Xeon)."]}